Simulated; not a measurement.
{"formula": "PrScO3", "space_group": "Pnma", "property": "permittivity and refractive index", "units": {}, "notes": ["The starting structure is a measured one from the Crystallography Open Database, with 20 atoms in the primitive cell.", "Our PAW files hold the 4f electrons of Pr in the core, as those of a trivalent ion, so its 4f moments and levels are left out unless a method treats that shell by name.", "A method without structure_from relaxed the crystal itself. Its time sums all of its runs on this crystal, with any search of magnetic orders. A method with structure_from starts from that ground state, whose runs its time leaves out, and so does one with relaxed_again_from, which then relaxes the crystal by its own method. Runs on elements and free atoms, which many crystals share, are mostly left out too. Machines differ, so like runs' times can differ severalfold. K-points are counted before symmetry."], "notes_on_several_methods": [{"methods": ["B3LYP", "HSE06", "HSE06+D3", "HSEsol", "PBE0", "r²SCAN0", "r²SCANh"], "note": "The force constants come from a coarser k-mesh than usual, and are corrected by the change that r²SCAN shows between the two."}], "caution": "Some of these results are doubtful; see the notes after them.", "calculated": {"the local density approximation": [{"method": "LDA", "program": "our DFT code", "structure_from": "LDA", "calculation": "the dielectric response", "qualified_as": {"refractive index": "of the electrons alone, at long wavelengths", "birefringence": "of the electrons alone, at long wavelengths; in size"}, "values": {"static permittivity": 23.6, "electronic permittivity": 5.0, "refractive index": 2.24, "birefringence": 0.0578}, "details": {"static permittivity": "a mean over directions, with 22 along a, 23.2 along b and 25.5 along c of the calculated Pnma cell", "electronic permittivity": "a mean over directions, with 5.05 along a, 4.85 along b and 5.11 along c of the calculated Pnma cell", "refractive index": "a mean over directions, with 2.25 along a, 2.2 along b and 2.26 along c of the calculated Pnma cell"}, "vCPU_hours": 0.33, "longest_run": "Our DFT code, LDA DFPT Γ-point phonons, permittivity and Born charges with their ground state (20 atoms, 36 k-points, 144-point k-mesh for the field's response in a reduced basis): 74 s on 16 vCPUs (AMD EPYC)"}], "GGAs": [{"method": "BLYP", "program": "our DFT code", "structure_from": "BLYP", "calculation": "the dielectric response", "qualified_as": {"refractive index": "of the electrons alone, at long wavelengths", "birefringence": "of the electrons alone, at long wavelengths; in size"}, "values": {"static permittivity": 29.2, "electronic permittivity": 4.82, "refractive index": 2.2, "birefringence": 0.0578}, "details": {"static permittivity": "a mean over directions, with 26.9 along a, 29.8 along b and 31.1 along c of the calculated Pnma cell", "electronic permittivity": "a mean over directions, with 4.87 along a, 4.67 along b and 4.93 along c of the calculated Pnma cell", "refractive index": "a mean over directions, with 2.21 along a, 2.16 along b and 2.22 along c of the calculated Pnma cell"}, "vCPU_hours": 0.38, "longest_run": "Our DFT code, BLYP DFPT Γ-point phonons, permittivity and Born charges with their ground state (20 atoms, 36 k-points, 144-point k-mesh for the field's response in a reduced basis): 86 s on 16 vCPUs (AMD EPYC)"}, {"method": "PBE", "program": "our DFT code", "structure_from": "PBE", "calculation": "the dielectric response", "qualified_as": {"refractive index": "of the electrons alone, at long wavelengths", "birefringence": "of the electrons alone, at long wavelengths; in size"}, "values": {"static permittivity": 27.6, "electronic permittivity": 4.93, "refractive index": 2.22, "birefringence": 0.0597}, "details": {"static permittivity": "a mean over directions, with 25.5 along a, 27.6 along b and 29.6 along c of the calculated Pnma cell", "electronic permittivity": "a mean over directions, with 4.97 along a, 4.78 along b and 5.04 along c of the calculated Pnma cell", "refractive index": "a mean over directions, with 2.23 along a, 2.19 along b and 2.24 along c of the calculated Pnma cell"}, "vCPU_hours": 0.38, "longest_run": "Our DFT code, PBE DFPT Γ-point phonons, permittivity and Born charges with their ground state (20 atoms, 36 k-points, 144-point k-mesh for the field's response in a reduced basis): 85 s on 16 vCPUs (AMD EPYC)"}, {"method": "PBEsol", "program": "our DFT code", "structure_from": "PBEsol", "calculation": "the dielectric response", "qualified_as": {"refractive index": "of the electrons alone, at long wavelengths", "birefringence": "of the electrons alone, at long wavelengths; in size"}, "values": {"static permittivity": 25.0, "electronic permittivity": 5.0, "refractive index": 2.24, "birefringence": 0.0596}, "details": {"static permittivity": "a mean over directions, with 23.3 along a, 24.8 along b and 27 along c of the calculated Pnma cell", "electronic permittivity": "a mean over directions, with 5.04 along a, 4.84 along b and 5.11 along c of the calculated Pnma cell", "refractive index": "a mean over directions, with 2.25 along a, 2.2 along b and 2.26 along c of the calculated Pnma cell"}, "vCPU_hours": 0.74, "longest_run": "Our DFT code, PBEsol DFPT Γ-point phonons, permittivity and Born charges with their ground state (20 atoms, 36 k-points, 144-point k-mesh for the field's response in a reduced basis): 2.8 min on 16 vCPUs (Intel Xeon)"}, {"method": "revPBE", "program": "our DFT code", "structure_from": "revPBE", "calculation": "the dielectric response", "qualified_as": {"refractive index": "of the electrons alone, at long wavelengths", "birefringence": "of the electrons alone, at long wavelengths; in size"}, "values": {"static permittivity": 29.7, "electronic permittivity": 4.9, "refractive index": 2.21, "birefringence": 0.0602}, "details": {"static permittivity": "a mean over directions, with 27.4 along a, 29.9 along b and 31.9 along c of the calculated Pnma cell", "electronic permittivity": "a mean over directions, with 4.95 along a, 4.75 along b and 5.02 along c of the calculated Pnma cell", "refractive index": "a mean over directions, with 2.22 along a, 2.18 along b and 2.24 along c of the calculated Pnma cell"}, "vCPU_hours": 0.76, "longest_run": "Our DFT code, revPBE DFPT Γ-point phonons, permittivity and Born charges with their ground state (20 atoms, 36 k-points, 144-point k-mesh for the field's response in a reduced basis): 2.9 min on 16 vCPUs (Intel Xeon)"}, {"method": "RPBE", "program": "our DFT code", "structure_from": "RPBE", "calculation": "the dielectric response", "qualified_as": {"refractive index": "of the electrons alone, at long wavelengths", "birefringence": "of the electrons alone, at long wavelengths; in size"}, "values": {"static permittivity": 30.6, "electronic permittivity": 4.89, "refractive index": 2.21, "birefringence": 0.0605}, "details": {"static permittivity": "a mean over directions, with 28.2 along a, 30.8 along b and 32.8 along c of the calculated Pnma cell", "electronic permittivity": "a mean over directions, with 4.94 along a, 4.74 along b and 5.01 along c of the calculated Pnma cell", "refractive index": "a mean over directions, with 2.22 along a, 2.18 along b and 2.24 along c of the calculated Pnma cell"}, "vCPU_hours": 0.51, "longest_run": "Our DFT code, RPBE DFPT Γ-point phonons, permittivity and Born charges with their ground state (20 atoms, 36 k-points, 144-point k-mesh for the field's response in a reduced basis): 1.9 min on 16 vCPUs (AMD EPYC)"}], "GGAs with dispersion forces": [{"method": "PBE+D3", "program": "our DFT code", "structure_from": "PBE+D3", "calculation": "the dielectric response", "qualified_as": {"refractive index": "of the electrons alone, at long wavelengths", "birefringence": "of the electrons alone, at long wavelengths; in size"}, "values": {"static permittivity": 25.6, "electronic permittivity": 4.93, "refractive index": 2.22, "birefringence": 0.0589}, "details": {"static permittivity": "a mean over directions, with 23.9 along a, 25.4 along b and 27.5 along c of the calculated Pnma cell", "electronic permittivity": "a mean over directions, with 4.97 along a, 4.78 along b and 5.05 along c of the calculated Pnma cell", "refractive index": "a mean over directions, with 2.23 along a, 2.19 along b and 2.25 along c of the calculated Pnma cell"}, "vCPU_hours": 0.37, "longest_run": "Our DFT code, PBE+D3 DFPT Γ-point phonons, permittivity and Born charges with their ground state (20 atoms, 36 k-points, 144-point k-mesh for the field's response in a reduced basis): 84 s on 16 vCPUs (AMD EPYC)"}, {"method": "revPBE+D3", "program": "our DFT code", "structure_from": "revPBE+D3", "calculation": "the dielectric response", "qualified_as": {"refractive index": "of the electrons alone, at long wavelengths", "birefringence": "of the electrons alone, at long wavelengths; in size"}, "values": {"static permittivity": 25.6, "electronic permittivity": 4.91, "refractive index": 2.22, "birefringence": 0.059}, "details": {"static permittivity": "a mean over directions, with 24 along a, 25.3 along b and 27.4 along c of the calculated Pnma cell", "electronic permittivity": "a mean over directions, with 4.95 along a, 4.76 along b and 5.03 along c of the calculated Pnma cell", "refractive index": "a mean over directions, with 2.22 along a, 2.18 along b and 2.24 along c of the calculated Pnma cell"}, "vCPU_hours": 0.34, "longest_run": "Our DFT code, revPBE+D3 DFPT Γ-point phonons, permittivity and Born charges with their ground state (20 atoms, 36 k-points, 144-point k-mesh for the field's response in a reduced basis): 77 s on 16 vCPUs (AMD EPYC)"}], "meta-GGAs": [{"method": "r²SCAN", "program": "our DFT code", "structure_from": "r²SCAN", "calculation": "the dielectric response", "qualified_as": {"refractive index": "of the electrons alone, at long wavelengths", "birefringence": "of the electrons alone, at long wavelengths; in size"}, "values": {"static permittivity": 23.9, "electronic permittivity": 4.56, "refractive index": 2.14, "birefringence": 0.0533}, "details": {"static permittivity": "a mean over directions, with 22.3 along a, 23.7 along b and 25.7 along c of the calculated Pnma cell", "electronic permittivity": "a mean over directions, with 4.6 along a, 4.43 along b and 4.66 along c of the calculated Pnma cell", "refractive index": "a mean over directions, with 2.14 along a, 2.1 along b and 2.16 along c of the calculated Pnma cell"}, "vCPU_hours": 0.79, "longest_run": "Our DFT code, r²SCAN DFPT Γ-point phonons, permittivity and Born charges with their ground state (20 atoms, 36 k-points, 144-point k-mesh for the field's response in a reduced basis): 3.0 min on 16 vCPUs (AMD EPYC)"}, {"method": "r²SCAN", "program": "VASP 6.6.1", "structure_from": "r²SCAN", "calculation": "the dielectric response", "qualified_as": {"refractive index": "of the electrons alone, at long wavelengths", "birefringence": "of the electrons alone, at long wavelengths; in size"}, "notes": ["VASP calculated the response to a field from finite fields, and the vibrations at Γ from displacements in r²SCAN, for the crystal as our DFT code relaxed it."], "values": {"static permittivity": 24.5, "electronic permittivity": 4.55, "refractive index": 2.13, "birefringence": 0.0521}, "details": {"static permittivity": "a mean over directions, with 22.8 along a, 24.3 along b and 26.4 along c of the calculated Pnma cell", "electronic permittivity": "a mean over directions, with 4.58 along a, 4.42 along b and 4.64 along c of the calculated Pnma cell", "refractive index": "a mean over directions, with 2.14 along a, 2.1 along b and 2.15 along c of the calculated Pnma cell"}}, {"method": "r²SCAN", "program": "our DFT code", "structure_from": "r²SCAN+rVV10", "calculation": "the dielectric response", "qualified_as": {"refractive index": "of the electrons alone, at long wavelengths", "birefringence": "of the electrons alone, at long wavelengths; in size"}, "values": {"electronic permittivity": 4.57, "refractive index": 2.14, "birefringence": 0.0529}, "details": {"electronic permittivity": "a mean over directions, with 4.6 along a, 4.44 along b and 4.66 along c of the calculated Pnma cell", "refractive index": "a mean over directions, with 2.14 along a, 2.11 along b and 2.16 along c of the calculated Pnma cell"}, "vCPU_hours": 1.5, "longest_run": "Our DFT code, r²SCAN+rVV10 finite-difference Γ-point phonons with their ground state (20 atoms, 36 k-points): 4.5 min on 16 vCPUs (AMD EPYC)", "time_is_shared_with": ["r²SCAN+rVV10"]}, {"method": "r²SCAN", "program": "our DFT code", "structure_from": "r²SCAN+D4", "calculation": "the dielectric response", "qualified_as": {"refractive index": "of the electrons alone, at long wavelengths", "birefringence": "of the electrons alone, at long wavelengths; in size"}, "values": {"electronic permittivity": 4.56, "refractive index": 2.14, "birefringence": 0.0536}, "details": {"electronic permittivity": "a mean over directions, with 4.6 along a, 4.43 along b and 4.66 along c of the calculated Pnma cell", "refractive index": "a mean over directions, with 2.14 along a, 2.11 along b and 2.16 along c of the calculated Pnma cell"}, "vCPU_hours": 0.84, "longest_run": "Our DFT code, r²SCAN+D4 finite-difference Γ-point phonons with their ground state (20 atoms, 36 k-points): 2.0 min on 16 vCPUs (AMD EPYC)", "time_is_shared_with": ["r²SCAN+D4"]}, {"method": "r²SCAN+D3", "program": "our DFT code", "structure_from": "r²SCAN+D3", "calculation": "the dielectric response", "qualified_as": {"refractive index": "of the electrons alone, at long wavelengths", "birefringence": "of the electrons alone, at long wavelengths; in size"}, "values": {"static permittivity": 23.2, "electronic permittivity": 4.57, "refractive index": 2.14, "birefringence": 0.0531}, "details": {"static permittivity": "a mean over directions, with 21.7 along a, 23 along b and 24.9 along c of the calculated Pnma cell", "electronic permittivity": "a mean over directions, with 4.6 along a, 4.44 along b and 4.66 along c of the calculated Pnma cell", "refractive index": "a mean over directions, with 2.14 along a, 2.11 along b and 2.16 along c of the calculated Pnma cell"}, "vCPU_hours": 0.88, "longest_run": "Our DFT code, r²SCAN+D3 DFPT Γ-point phonons, permittivity and Born charges with their ground state (20 atoms, 36 k-points, 144-point k-mesh for the field's response in a reduced basis): 3.3 min on 16 vCPUs (AMD EPYC)"}, {"method": "r²SCAN+D4", "program": "our DFT code", "structure_from": "r²SCAN+D4", "calculation": "the dielectric response", "values": {"static permittivity": 23.4}, "details": {"static permittivity": "a mean over directions, with 21.9 along a, 23.3 along b and 25.1 along c of the calculated Pnma cell"}, "vCPU_hours": 0.84, "longest_run": "Our DFT code, r²SCAN+D4 finite-difference Γ-point phonons with their ground state (20 atoms, 36 k-points): 2.0 min on 16 vCPUs (AMD EPYC)", "time_is_shared_with": ["r²SCAN"]}, {"method": "r²SCAN+rVV10", "program": "our DFT code", "structure_from": "r²SCAN+rVV10", "calculation": "the dielectric response", "values": {"static permittivity": 23.0}, "details": {"static permittivity": "a mean over directions, with 21.6 along a, 22.8 along b and 24.7 along c of the calculated Pnma cell"}, "vCPU_hours": 1.5, "longest_run": "Our DFT code, r²SCAN+rVV10 finite-difference Γ-point phonons with their ground state (20 atoms, 36 k-points): 4.5 min on 16 vCPUs (AMD EPYC)", "time_is_shared_with": ["r²SCAN"]}], "hybrid functionals": [{"method": "B3LYP", "program": "our DFT code", "structure_from": "B3LYP", "calculation": "the dielectric response", "qualified_as": {"refractive index": "of the electrons alone, at long wavelengths", "birefringence": "of the electrons alone, at long wavelengths; in size"}, "caution": "Some of these results are doubtful; see the notes after them.", "values": {"static permittivity": 24.7, "electronic permittivity": 4.26, "refractive index": 2.06, "birefringence": 0.0472}, "details": {"static permittivity": "a mean over directions, with 22.5 along a, 25.7 along b and 26 along c of the calculated Pnma cell", "electronic permittivity": "a mean over directions, with 4.29 along a, 4.14 along b and 4.34 along c of the calculated Pnma cell", "refractive index": "a mean over directions, with 2.07 along a, 2.04 along b and 2.08 along c of the calculated Pnma cell"}, "vCPU_hours": 6.8, "longest_run": "Our DFT code, B3LYP DFPT Γ-point phonons with their ground state (20 atoms, 18 k-points): 14 min on 16 vCPUs (AMD EPYC)"}, {"method": "HSE06", "program": "our DFT code", "structure_from": "HSE06", "calculation": "the dielectric response", "qualified_as": {"refractive index": "of the electrons alone, at long wavelengths", "birefringence": "of the electrons alone, at long wavelengths; in size"}, "caution": "Some of these results are doubtful; see the notes after them.", "values": {"static permittivity": 23.3, "electronic permittivity": 4.26, "refractive index": 2.07, "birefringence": 0.047}, "details": {"static permittivity": "a mean over directions, with 21.3 along a, 23.8 along b and 24.8 along c of the calculated Pnma cell", "electronic permittivity": "a mean over directions, with 4.3 along a, 4.15 along b and 4.35 along c of the calculated Pnma cell", "refractive index": "a mean over directions, with 2.07 along a, 2.04 along b and 2.08 along c of the calculated Pnma cell"}, "vCPU_hours": 6.1, "longest_run": "Our DFT code, HSE06 DFPT Γ-point phonons with their ground state (20 atoms, 18 k-points): 12 min on 16 vCPUs (AMD EPYC)"}, {"method": "HSE06+D3", "program": "our DFT code", "structure_from": "HSE06+D3", "calculation": "the dielectric response", "qualified_as": {"refractive index": "of the electrons alone, at long wavelengths", "birefringence": "of the electrons alone, at long wavelengths; in size"}, "caution": "Some of these results are doubtful; see the notes after them.", "values": {"static permittivity": 21.3, "electronic permittivity": 4.28, "refractive index": 2.07, "birefringence": 0.0464}, "details": {"static permittivity": "a mean over directions, with 19.7 along a, 21.5 along b and 22.6 along c of the calculated Pnma cell", "electronic permittivity": "a mean over directions, with 4.31 along a, 4.17 along b and 4.37 along c of the calculated Pnma cell", "refractive index": "a mean over directions, with 2.08 along a, 2.04 along b and 2.09 along c of the calculated Pnma cell"}, "vCPU_hours": 12, "longest_run": "Our DFT code, HSE06+D3 DFPT Γ-point phonons with their ground state (20 atoms, 3×3×3 k-mesh): 32 min on 16 vCPUs (Intel Xeon)"}, {"method": "HSEsol", "program": "our DFT code", "structure_from": "HSEsol", "calculation": "the dielectric response", "qualified_as": {"refractive index": "of the electrons alone, at long wavelengths", "birefringence": "of the electrons alone, at long wavelengths; in size"}, "caution": "Some of these results are doubtful; see the notes after them.", "values": {"static permittivity": 21.8, "electronic permittivity": 4.31, "refractive index": 2.08, "birefringence": 0.0475}, "details": {"static permittivity": "a mean over directions, with 20.1 along a, 22.2 along b and 23.2 along c of the calculated Pnma cell", "electronic permittivity": "a mean over directions, with 4.34 along a, 4.2 along b and 4.39 along c of the calculated Pnma cell", "refractive index": "a mean over directions, with 2.08 along a, 2.05 along b and 2.1 along c of the calculated Pnma cell"}, "vCPU_hours": 7.9, "longest_run": "Our DFT code, HSEsol DFPT Γ-point phonons with their ground state (20 atoms, 3×3×3 k-mesh): 18 min on 16 vCPUs (AMD EPYC)"}, {"method": "PBE0", "program": "our DFT code", "structure_from": "PBE0", "calculation": "the dielectric response", "qualified_as": {"refractive index": "of the electrons alone, at long wavelengths", "birefringence": "of the electrons alone, at long wavelengths; in size"}, "caution": "Some of these results are doubtful; see the notes after them.", "values": {"static permittivity": 23.1, "electronic permittivity": 4.25, "refractive index": 2.06, "birefringence": 0.0461}, "details": {"static permittivity": "a mean over directions, with 21.2 along a, 23.7 along b and 24.5 along c of the calculated Pnma cell", "electronic permittivity": "a mean over directions, with 4.28 along a, 4.14 along b and 4.33 along c of the calculated Pnma cell", "refractive index": "a mean over directions, with 2.07 along a, 2.03 along b and 2.08 along c of the calculated Pnma cell"}, "vCPU_hours": 5.6, "longest_run": "Our DFT code, PBE0 DFPT Γ-point phonons with their ground state (20 atoms, 18 k-points): 12 min on 16 vCPUs (AMD EPYC)"}, {"method": "r²SCAN with independent particles and HSE06's gap", "program": "our DFT code", "structure_from": "r²SCAN", "calculation": "an absorption spectrum", "qualified_as": {"electronic permittivity": "a mean over directions"}, "values": {"electronic permittivity": 4.17}, "vCPU_hours": 0.98, "longest_run": "Our DFT code, r²SCAN single point with independent-particle optics (20 atoms, 72 k-points, 98 empty bands): 9.2 min on 4 vCPUs (Intel Xeon)", "time_is_shared_with": ["r²SCAN with independent particles and HSE06's gap, at 589 nm", "r²SCAN with independent particles and HSE06's gap, at long wavelengths"]}, {"method": "r²SCAN with independent particles and HSE06's gap, at 589 nm", "program": "our DFT code", "structure_from": "r²SCAN", "calculation": "an absorption spectrum", "qualified_as": {"refractive index": "a mean over directions", "birefringence": "in size"}, "values": {"refractive index": 2.08, "birefringence": 0.0488}, "vCPU_hours": 0.98, "longest_run": "Our DFT code, r²SCAN single point with independent-particle optics (20 atoms, 72 k-points, 98 empty bands): 9.2 min on 4 vCPUs (Intel Xeon)", "time_is_shared_with": ["r²SCAN with independent particles and HSE06's gap", "r²SCAN with independent particles and HSE06's gap, at long wavelengths"]}, {"method": "r²SCAN with independent particles and HSE06's gap, at long wavelengths", "program": "our DFT code", "structure_from": "r²SCAN", "calculation": "an absorption spectrum", "qualified_as": {"refractive index": "a mean over directions", "birefringence": "in size"}, "values": {"refractive index": 2.04, "birefringence": 0.0452}, "vCPU_hours": 0.98, "longest_run": "Our DFT code, r²SCAN single point with independent-particle optics (20 atoms, 72 k-points, 98 empty bands): 9.2 min on 4 vCPUs (Intel Xeon)", "time_is_shared_with": ["r²SCAN with independent particles and HSE06's gap", "r²SCAN with independent particles and HSE06's gap, at 589 nm"]}, {"method": "r²SCAN0", "program": "our DFT code", "structure_from": "r²SCAN0", "calculation": "the dielectric response", "qualified_as": {"refractive index": "of the electrons alone, at long wavelengths", "birefringence": "of the electrons alone, at long wavelengths; in size"}, "caution": "Some of these results are doubtful; see the notes after them.", "values": {"static permittivity": 21.3, "electronic permittivity": 4.08, "refractive index": 2.02, "birefringence": 0.0422}, "details": {"static permittivity": "a mean over directions, with 19.7 along a, 21.8 along b and 22.6 along c of the calculated Pnma cell", "electronic permittivity": "a mean over directions, with 4.1 along a, 3.98 along b and 4.15 along c of the calculated Pnma cell", "refractive index": "a mean over directions, with 2.03 along a, 1.99 along b and 2.04 along c of the calculated Pnma cell"}, "vCPU_hours": 7.0, "longest_run": "Our DFT code, r²SCAN0 DFPT Γ-point phonons with their ground state (20 atoms, 18 k-points): 17 min on 16 vCPUs (AMD EPYC)"}, {"method": "r²SCANh", "program": "our DFT code", "structure_from": "r²SCANh", "calculation": "the dielectric response", "qualified_as": {"refractive index": "of the electrons alone, at long wavelengths", "birefringence": "of the electrons alone, at long wavelengths; in size"}, "caution": "Some of these results are doubtful; see the notes after them.", "values": {"static permittivity": 22.8, "electronic permittivity": 4.34, "refractive index": 2.08, "birefringence": 0.0501}, "details": {"static permittivity": "a mean over directions, with 21.1 along a, 22.9 along b and 24.3 along c of the calculated Pnma cell", "electronic permittivity": "a mean over directions, with 4.37 along a, 4.22 along b and 4.43 along c of the calculated Pnma cell", "refractive index": "a mean over directions, with 2.09 along a, 2.05 along b and 2.1 along c of the calculated Pnma cell"}, "vCPU_hours": 6.1, "longest_run": "Our DFT code, r²SCANh DFPT Γ-point phonons with their ground state (20 atoms, 18 k-points): 13 min on 16 vCPUs (AMD EPYC)"}]}, "notes_on_the_results": {"notes_on_several_methods": [{"methods": ["B3LYP", "HSE06", "HSE06+D3", "HSEsol", "PBE0", "r²SCAN0", "r²SCANh"], "note": "The field's k-mesh was a little too coarse. So the response is corrected by two thirds of the change that r²SCAN shows from that mesh to a converged one, since HSE06's electronic permittivity changed by about that share in our tests."}]}}